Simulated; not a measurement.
{"formula": "ZrCoSi", "space_group": "Pnma", "property": "vacancy", "of": {"defect": "Si vacancy", "charge": 0}, "method": {"name": "r²SCAN supercell, relaxed in a fixed cell", "program": "dft", "known_error": "In 25 pure metals the vacancy's energy was 0.3 eV from the measured one on average and up to 1.1 eV off; no alloy or metallic compound was checked, and of magnetic compounds only two oxides, whose O vacancies were 0.3 and 0.9 eV too high."}, "notes": ["It is in a ferromagnetic supercell of 48 atoms that repeats every 9.6 Å.", "In the compound the chemical potential of Si is at most its element's, and wherever it is lower, the vacancy costs less by as much.", "The remaining notes are on the crystal's structure and ground state.", "r²SCAN can give a metal moments that are too large, or that the real one lacks, and can choose the wrong order."], "caution": "The crystal's structure or ground state is in some doubt; see the notes after the results.", "values": {"formation_energy_with_its_atom_put_in_its_element_eV": 4.09, "the_same_with_no_atom_moved_eV": 4.38, "element_as": "Si (space group Fd-3m)", "change_of_net_moment_muB": -1.5}, "structure": {"cell": {"a": 6.448, "b": 3.896, "c": 7.056}, "sites": [["Zr", "4c", 0.0013, 0.25, 0.1955], ["Co", "4c", 0.1495, 0.25, 0.5657], ["Si", "4c", 0.2855, 0.25, 0.8948]], "relaxed_in": "r²SCAN", "starting_structure": "a calculated one from the Materials Project"}, "ground_state": {"method": "r²SCAN", "program": "dft", "energy_above_hull_meV_per_atom": 0, "magnetic_order": "ferromagnetic", "kind_of_order_is_decided_in_this_method": false}, "notes_on_the_results": {"notes": ["Relaxing moves the nearest atoms: 4 Co by between 0.06 Å inwards and 0.19 Å outwards; 4 Zr by 0.08 Å inwards on average.", "A learned potential (PET-OMat) gave DFT its first guess, and found no other low minimum by pushing the atoms around this vacancy.", "The remaining notes are on the crystal's structure and ground state.", "The magnetic order is undecided, since the lowest states are too close to rank with confidence."]}, "run_times": {"this_property": ["The learned potential PET-OMat, relaxations of a supercell with a vacancy (47 atoms, 1 defect position): 24 s on 16 vCPUs (Intel Xeon).", "r²SCAN relaxation in a fixed cell, 2 runs (3×3×3 k-mesh, spin-polarised): 77 s (48 atoms, 4 steps) and 2.3 min (47 atoms, 7 steps) on 16 vCPUs (AMD EPYC).", "r²SCAN single point, 3 runs (spin-polarised): from 29 s (12 atoms, 864 k-points) to 7.6 min (47 atoms, 6×6×6 k-mesh) on 16 vCPUs (AMD EPYC), summing to 9.2 min.", "r²SCAN single point (12 atoms, 108 k-points, spin-polarised): 16 s on 4 vCPUs (AMD EPYC).", "Together these used 3.5 vCPU-hours.", "Its runs, timed or not, include those on the perfect crystal, but not any shared ones behind its element's energy."]}}